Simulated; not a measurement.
{"formula": "Ti4CoBi2", "space_group": "I4/mcm", "property": "relaxed structure and formation energy", "method": {"name": "r²SCAN", "program": "dft", "known_error": "On compounds other than oxides and halides in our tests, it missed measured formation enthalpies by 0.06 eV per atom and volumes by 1.6% on average. Its competing phases and elements may have used one too. Put on one zero, their energies agreed within 0.13 meV per atom in nine of ten, but about one magnetic run in fifty ended in another state."}, "notes": ["A learned potential took the relaxation's first steps, and DFT finished it. No distortion of lower symmetry was looked for, except any that an order of spins or orbitals brings, so the crystal may be unstable against one.", "The values with spin–orbit coupling rest on a further run, with no atom moved and the spins started along c. All the others leave it out. In our tests on four compounds of Pb, formation energies lay 0.12 eV per atom below measured enthalpies on average without the coupling, and 0.03 below with it.", "The hull is built from a list of measured and predicted phases of these elements, in the same method. Most of those were relaxed by a learned potential and then loosely by DFT, which in a few left the potential's cell as it was.", "In our tests the cohesive energies of 22 transition metals missed by 0.4 eV per atom on average, and a compound carries its elements' errors in proportion.", "Without spin–orbit coupling, which lowers free atoms of Tl, Pb, Bi and Po, the cohesive energy is too high.", "The states at the Fermi level are averaged over about 0.1 eV.", "The formation energy is relative to ω-Ti (lower in r²SCAN than its usual form), ferromagnetic fcc Co (lower in r²SCAN than its usual form) and rhombohedral Bi.", "Our list of phases has no other structure of this formula, so none was compared.", "r²SCAN puts the magnetic metals Cr, Fe and Co too low in energy beside many of their compounds, so one that has been made can seem unstable, most of all where that element is among its competing phases. In our tests, the formation energies of CoSb, Co₂P, Zr₂Co, HfCo₂, FeGe, FeSi and Cr₃Si lay about 0.1 to 0.2 eV per atom above measured ones, but those of Pt's alloys with Cr or Fe (CrPt₃, FePt, FePt₃ and Fe₃Pt) lay about as far below."], "caution": "Some of these results are doubtful; see the notes after them.", "values": {"formation_energy_eV_per_atom": -0.33, "energy_above_hull_meV_per_atom": 0, "cohesive_energy_eV_per_atom": 4.33, "band_gap_eV": 0.0, "states_at_fermi_level_per_eV_per_atom": 0.53, "unenhanced_sommerfeld_coefficient_mJ_per_K2_per_mol_of_atoms": 1.24, "density_g_per_cm3": 8.18, "volume_Å3_per_atom": 19.38, "magnetic_order": "antiferromagnetic", "kind_of_order_is_decided_in_this_method": false, "net_moment_μB_per_formula_unit": 0.0, "formation_energy_with_spin_orbit_eV_per_atom": -0.306, "band_gap_with_spin_orbit_eV": 0.0, "states_at_fermi_level_with_spin_orbit_per_eV_per_atom": 0.54, "dimensions_of_bonding": 3, "is_polar": false, "nearest_neighbours_Å": {"Co–Co": 2.43, "Ti–Co": 2.52, "Ti–Bi": 2.93}, "neighbours": {"Ti": "2 Co at 2.52 Å (58° apart), 4 Bi (1 at 2.93, 1 at 2.99 and 2 at 3.06 Å) and 7 Ti at 2.95 to 3.38 Å", "Co": "2 Co at 2.43 Å and 8 Ti at 2.52 Å", "Bi": "8 Ti (2 at 2.93, 2 at 2.99 and 4 at 3.06 Å)"}, "shortest_distances_of_other_pairs_Å": {"Bi–Bi": 3.85}, "lowest_mixture_of_other_formulas": [{"formula": "Ti5Bi4", "space_group": "I4/m", "share_of_atoms": 0.429, "formation_energy_eV_per_atom": -0.259, "structure_is_from": "Alexandria"}, {"formula": "Ti2Bi", "space_group": "I4/mmm", "share_of_atoms": 0.286, "formation_energy_eV_per_atom": -0.248, "structure_is_from": "our own calculations"}, {"formula": "TiCo", "space_group": "Pm-3m", "share_of_atoms": 0.286, "formation_energy_eV_per_atom": -0.408, "structure_is_from": "the Materials Project"}], "energy_above_that_mixture_meV_per_atom": -31}, "structure": {"cell": {"a": 10.568, "c": 4.858}, "sites": [["Ti", "16k", 0.0809, 0.1926, 0], ["Co", "4a", 0, 0, 0.25], ["Bi", "8h", 0.1411, 0.6411, 0]], "relaxed_in": "r²SCAN", "before_relaxation": {"source": "a calculated one from the Materials Project", "space_group": "I4/mcm", "cell": {"a": 10.56, "c": 4.853}, "sites": [["Ti", "16k", 0.0798, 0.193, 0], ["Co", "4a", 0, 0, 0.25], ["Bi", "8h", 0.1408, 0.6408, 0]]}}, "notes_on_the_results": {"notes": ["The relaxed crystal is itself among the listed phases, one from the Materials Project, and the Materials Project or the COD lists a sample in its space group.", "The magnetic order is undecided, since the lowest states are too close to rank with confidence. DFT often gives a metal weak moments that the real one lacks, so this one's may not be real.", "In its magnetic order, a distortion shifts atoms by up to 0.01 Å, which is averaged out in the structure that is given."]}, "run_times": {"relaxation_and_ground_state": ["r²SCAN single point, 7 runs (14 atoms): from 14 s (160 k-points, light settings) to 51 s (160 k-points, spin-polarised, light settings) on 4 vCPUs (AMD EPYC), summing to 3.1 min.", "r²SCAN single point, 6 runs (28 atoms, spin-polarised): from 28 s (80 k-points, light settings) to 95 s (96 k-points, light settings) on 16 vCPUs (AMD EPYC), summing to 4.5 min.", "r²SCAN relaxation, 3 runs: from 8 s (14 atoms, 160 k-points, 4 steps) to 61 s (28 atoms, 80 k-points, spin-polarised, 5 steps) on 16 vCPUs (AMD EPYC), summing to 80 s.", "r²SCAN single point with band energies (28 atoms, 160 k-points, bands at 118 k-points, spin-polarised): 2.0 min on 16 vCPUs (Intel Xeon).", "r²SCAN single point with density of states (28 atoms, 48 k-points, 384-point k-mesh for the density of states, spin-polarised): 51 s on 16 vCPUs (AMD EPYC).", "r²SCAN+SOC single point with density of states (28 atoms, 48 k-points, 384-point k-mesh for the density of states): 30 min on 16 vCPUs (AMD EPYC).", "Together these used 11 vCPU-hours."]}}